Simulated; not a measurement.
{"formula": "Y2MgPdO6", "space_group": "R-3", "property": "effective masses", "method": {"name": "r²SCAN without spin–orbit coupling or phonons, as the bare bands' conductivity masses, averaged over each edge's carriers at 300 K", "program": "The DFT code and BoltzTraP2 26.3.1"}, "notes": ["A carrier's mass is the harmonic mean over directions.", "The distance to the next band is the least at one k-point, among the states within 0.1 eV of the edge.", "Coordinates of k are in the reciprocal axes of the conventional cell.", "The remaining notes are on the crystal's structure and ground state.", "In our tests on compounds of Rh, Ir, Pd, Pt or Au with oxygen or a halogen, the gap in r²SCAN was typically 30 to 50% narrower than HSE06's, which may itself be too wide."], "caution": "Some of these results are doubtful; see the notes after them.", "structure": {"cell": {"a": 5.539, "c": 12.99}, "sites": [["Y", "6c", 0, 0, 0.2634], ["Mg", "3a", 0, 0, 0], ["Pd", "3b", 0, 0, 0.5], ["O", "18f", 0.0141, 0.4066, 0.2539]], "relaxed_in": "r²SCAN", "starting_structure": "a calculated one from the Alexandria database"}, "values": {"electron_mass_mₑ": 3.2, "electron_masses_by_direction_mₑ": {"in the ab plane": 5.0, "along c": 1.9}, "electron_density_of_states_mass_mₑ": 7.2, "effective_density_of_conduction_states_at_300_K_per_cm3": 4.8e+20, "conduction_bottom_at": "zone-boundary point k = (0, 0.5, 1)", "distance_to_the_next_conduction_band_eV": 0.05, "hole_mass_mₑ": 2.0, "hole_masses_by_direction_mₑ": {"in the ab plane": 1.9, "along c": 2.2}, "hole_density_of_states_mass_mₑ": 4.8, "effective_density_of_valence_states_at_300_K_per_cm3": 2.6e+20, "valence_top_at": "zone-boundary point k = (0, 0.5, 1)", "distance_to_the_next_valence_band_eV": 0.39}, "ground_state": {"method": "r²SCAN", "program": "dft", "energy_above_hull_meV_per_atom": 79, "magnetic_order": "none"}, "notes_on_the_results": {"notes": ["The remaining notes are on the crystal's structure and ground state.", "Another structure of this formula, one from Alexandria in space group P2_1/c, lies 69 meV per atom below the crystal."], "on_the_method": {"known_error": "We have no test on bands as narrow as its electrons', whose masses depend strongly on the functional, and whose real carriers often hop as small polarons."}}, "run_times": {"this_property": ["r²SCAN single point with band energies (10 atoms, 80 k-points, bands at 90 k-points): 12 s on 4 vCPUs (Intel Xeon).", "r²SCAN single point with band energies, 4 runs (10 atoms, 80 k-points): from 5 s (bands at 268 k-points) to 10 s (bands at 320 k-points) on 16 vCPUs, summing to 31 s.", "BoltzTraP2, band interpolation and Boltzmann transport (10 atoms, 4 bands, 619 irreducible k-points): 9 s on 4 vCPUs (AMD EPYC).", "Together these used 9.7 vCPU-minutes."]}}